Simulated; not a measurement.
{"formula": "B", "space_group": "R-3m", "property": "vacancy", "of": {"defect": "B vacancy", "site": ["B", "18h", 0.1371, 0.8629, 0.1424], "charge": 0}, "method": {"name": "r²SCAN supercell, relaxed in a fixed cell", "program": "dft", "known_error": "In 25 pure metals the vacancy's energy was 0.3 eV from the measured one on average and up to 1.1 eV off, and five vacancies other than O's in compounds with a gap were 0.2 to 1.1 eV too low; no alloy or metallic compound was checked, and of magnetic compounds only two oxides, whose O vacancies were 0.3 and 0.9 eV too high."}, "notes": ["It is in a supercell of 96 atoms that repeats every 9.8 Å.", "This functional tends to spread holes that may really be localised, with a distortion and a deep level, and no starting structure was made to localise one.", "Only the neutral defect was calculated, though in a crystal with a gap a charged one may cost less.", "An element's sites are numbered in the order in which the structure lists them.", "The remaining notes are on the crystal's structure and ground state.", "The gap in r²SCAN is typically 20 to 30% too narrow, by our tests."], "caution": "Some of these results are doubtful; see the notes after them.", "structure": {"cell": {"a": 4.899, "c": 12.514}, "sites": [["B", "18h", 0.1185, 0.8815, 0.3914], ["B", "18h", 0.1371, 0.8629, 0.1424]], "relaxed_in": "r²SCAN", "starting_structure": "a measured one from the Crystallography Open Database"}, "values": {"formation_energy_with_its_atom_put_in_its_element_eV": 3.25, "the_same_with_no_atom_moved_eV": 4.06, "element_as": "α-rhombohedral B (space group R-3m)", "change_of_net_moment_muB": null}, "ground_state": {"method": "r²SCAN", "program": "dft", "energy_above_hull_meV_per_atom": 0, "magnetic_order": "none"}, "notes_on_the_results": {"notes": ["Of the sites that DFT relaxed, the cheapest is B2.", "Relaxing moves the nearest atoms: 7 B by between 0.05 Å inwards and 0.11 Å outwards.", "It has no moment in this cell, where both spins share an odd number of electrons equally, though a lone vacancy would have at least one unpaired. The crystal's gap in r²SCAN is 1.61 eV, and the vacancy leaves 3.0 holes in the valence band or near it. Electrons or holes crowd the band of so small a cell, and an estimate of that, 0.13 eV, has been taken off the energy. Even so, the vacancy's energy can lie 0.5 eV from a lone one's.", "A learned potential (PET-OMat) gave DFT its first guesses, and found no other low minimum by pushing the atoms around this vacancy. Also relaxed: B1, 1.49 eV higher (its largest move is B's 0.25 Å).", "The remaining notes are on the crystal's structure and ground state.", "Learned potentials relaxed some other structures of this formula and put them higher, and DFT didn't calculate them, so one may still be lower."]}, "run_times": {"this_property": ["The learned potential PET-OMat, relaxations of a supercell with a vacancy (95 atoms, 2 defect positions): 38 s on 16 vCPUs (Intel Xeon).", "r²SCAN relaxation in a fixed cell, 4 runs (2×2×2 k-mesh): from 28 s (95 atoms, 5 steps) to 79 s (95 atoms, 6 steps) on 16 vCPUs (AMD EPYC), summing to 2.9 min.", "r²SCAN single point, 7 runs (95 atoms): from 13 s (3×3×3 k-mesh) to 67 s (2×2×2 k-mesh, spin-polarised) on 16 vCPUs, summing to 5.0 min.", "r²SCAN single point, 2 runs (12 atoms): 3 s (4×4×4 k-mesh) and 4 s (6×6×6 k-mesh) on 4 vCPUs (Intel Xeon).", "Together these used 2.3 vCPU-hours.", "Its runs, timed or not, include those on the perfect crystal, but not any shared ones behind its element's energy."]}}